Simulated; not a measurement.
{"property": "XPS core-level shifts at a defect", "host": "bulk 2H-MoS₂", "formula": "MoS2", "space_group": "P6_3/mmc", "defect": "O on a site of S next to P on a site of S", "symbol": "O_S–P_S(-1)", "charge": -1, "series": ["Core-level shifts of O in bulk 2H-MoS₂", "Core-level shifts of P in bulk 2H-MoS₂", "Core-level shifts of the host's atoms around a guest on a site of S next to P on a site of S in bulk 2H-MoS₂"], "method": "Every value is calculated by DFT, and not measured, in the plane-wave PAW program VASP 6.6.1. The cell has 120 sites, on the measured lattice (Physical Review B 65, 0921051, 2002), with one mean-value k-point, a cutoff of 410 eV and the PAW files Mo_sv, O, P_GW and S_GW. The start is the lowest state of this charge in an earlier search of many sites, shapes and spins, in r²SCAN and HSE06. Its relaxation is in the meta-GGA r²SCAN, as a closed shell. That state's bonds, charges and core levels are used to choose at most three atoms, within 5.5 Å of the defect. On that structure, r²SCAN, the screened hybrid HSE06 and the GGA PBEsol give each one's binding energy as the difference of two total energies (ΔSCF), without and with a whole core hole. Its electron leaves the cell, the valence electrons relax, and the atoms and the other core electrons are held. The hole has no spin, and there is no spin–orbit coupling. Such an energy holds a constant of the PAW file, so only its shift is given, from a reference in the same supercell. Our own code aligns each cell with the perfect one by its far atoms' core levels, and takes out the potential of a charged defect's images, as Kumagai and Oba's point charges (Phys. Rev. B 89, 195205) in the crystal's calculated static permittivity. Bader charges are from critic2, with the smooth valence density summed in the whole density's basins, so they can differ from all-electron ones. The warm-ups start from neutral atoms' density, which in a charged cell draws a harmless warning from VASP's mixer (BRMIX).", "definitions": "A positive shift is to a higher binding energy. It's that between two peaks of one sample, with one Fermi level, in the limit of few defects. A defect that moves the Fermi level also moves all the peaks together, which isn't counted. A charged defect's own potential is counted, with no screening by free carriers or by a nearby defect of the other sign. The initial-state part is from the Kohn–Sham core level in the ground state, and the screening part is the rest, which is negative where the electrons screen the hole better than at the reference. The final state is the one that an SCF with a closed shell reached, and there are no satellites, widths or intensities. Few atoms lie beside a dilute defect, so a shift doesn't show that its peak could be seen. A small v is a vacancy.", "lab_check": "This method missed its lab check, whose mark was a mean miss of 25%. On 36 shifts of a host's atom with one or two known bonds changed, r²SCAN's mean miss was 0.63 eV, or 56% of the measured shifts' mean size (59% in HSE06 and 52% in PBEsol). Of the 34 that were measured at 0.3 eV or more, it gave 33 the right sign and 1 almost no shift, but it gave the smaller shift of Si–H in silicon the wrong sign. All are lines of O, C, Si, Ge or As, so no metal's line was checked, and none was measured at a lone defect in a bulk crystal. They are of the same bond at a surface, at an interface or in a film, where its strain, screening and charge differ. Our shift was too large in 13 of the 14 where our defect was charged (mostly O–H), and too small in 15 of the 22 where it was neutral. On 6 shifts between two forms of a guest, mostly in heavily doped or implanted samples, r²SCAN's mean miss was 2.55 eV (89%), with every sign right. Most of that miss is from two shifts in SiO₂ between forms of opposite charge, which it made about 2.5 times too large.", "known_error": "In our tests in r²SCAN, a cell about twice as large moved 35 shifts at 16 charged defects by a mean 0.02 eV (1.5% of their mean size) and at most 0.08, and 12 shifts at 6 neutral ones by a mean 0.04 eV (6%) and at most 0.15, at a deep defect in silicon. A cutoff of 600 eV with harder PAW files for the light elements moved 20 shifts by a mean 0.01 eV (0.7%). Like atoms' core levels in the perfect cells differ by up to 0.04 eV, and mostly by under 0.01, so a shift of under 0.1 eV means little. Searching 61 defects again, with three times the random moves, found a lower state at 7 of their 183 stable charges (4%).", "notes": ["In our tests on a few gas molecules, the frozen core of this PAW file for P made P 2p shifts about 8% larger than all-electron ΔSCF's in PySCF.", "In our test on one pair of gas molecules, the frozen core of this PAW file for Mo made the Mo 3d shift 7% larger than all-electron ΔSCF's in PySCF."], "lines": [{"line": "O 1s", "atom": "O1", "which": "the defect's own O", "neighbours_in_r²SCAN": "3 Mo at 2.06 Å", "Bader_charge_in_r²SCAN_e": -1.04, "against": "the line of O_S(0) in the same crystal", "shift_eV": {"r²SCAN": -0.48, "HSE06": -0.5, "PBEsol": -0.46}, "agreement_between_methods": "The three methods agree on the sign. They span 0.04 eV, or 8% of their mean size.", "parts_in_r²SCAN_eV": {"initial_state": -0.48, "screening": 0.0}, "alignment_and_images_included_in_r²SCAN_eV": -0.26, "reference_sites_in_r²SCAN": [{"neighbours": "3 Mo at 2.06 to 2.07 Å", "Bader_charge_e": -1.03}]}, {"line": "P 2p", "atom": "P2", "which": "the defect's own P", "neighbours_in_r²SCAN": "3 Mo at 2.44 Å and 1 O at 2.81 Å", "Bader_charge_in_r²SCAN_e": -0.41, "against": "the line of P_S(-1) in the same crystal", "shift_eV": {"r²SCAN": 0.0, "HSE06": 0.01, "PBEsol": 0.0}, "agreement_between_methods": "The three methods agree that it's within 0.1 eV of zero. They span 0.01 eV.", "parts_in_r²SCAN_eV": {"initial_state": 0.01, "screening": -0.01}, "alignment_and_images_included_in_r²SCAN_eV": -0.06, "reference_sites_in_r²SCAN": [{"neighbours": "3 Mo at 2.44 Å", "Bader_charge_e": -0.43}]}, {"line": "Mo 3d", "atom": "Mo3", "which": "the Mo whose bonds the defect changes most, or one of several such, which is on or near a site of its own, 2.1 Å from the nearest part of the defect", "neighbours_in_r²SCAN": "1 O at 2.06 Å, 4 S at 2.39 to 2.42 Å and 1 P at 2.44 Å", "Bader_charge_in_r²SCAN_e": 1.29, "against": "the line of Mo in the perfect crystal", "shift_eV": {"r²SCAN": -0.48, "HSE06": -0.49, "PBEsol": -0.46}, "agreement_between_methods": "The three methods agree on the sign. They span 0.03 eV, or 6% of their mean size.", "parts_in_r²SCAN_eV": {"initial_state": -0.48, "screening": 0.0}, "alignment_and_images_included_in_r²SCAN_eV": -0.32, "reference_sites_in_r²SCAN": [{"neighbours": "6 S at 2.40 Å", "Bader_charge_e": 1.26}]}], "structure_in_r²SCAN": {"shape": "One O lies 0.47 Å from a 3-fold site of S, with 3 Mo at 2.06 Å. One P lies on a 3-fold site of S, with 3 Mo at 2.44 Å and 1 O at 2.81 Å. Those two atoms are 2.81 Å apart.", "largest_force_eV_per_Å": 0.02, "triplet_above_the_closed_shell_at_this_structure_and_k_point_eV": 1.22, "nearest_and_most_shifted_atoms": {"columns": "atom, x, y and z (Å from the defect's middle), Bader charge (e), and initial-state shift (eV; Mo 3d, O 1s, P 2p and S 2p) from its own site in the perfect crystal, or for one of the defect's own atoms from its reference", "rows": ["O1 0.000 -0.001 -1.404 -1.04 -0.48", "P2 0.000 0.001 1.405 -0.41 +0.01", "Mo3 0.000 -1.742 -0.297 +1.29 -0.48", "Mo4 1.510 0.870 -0.299 +1.30 -0.48", "Mo5 -1.510 0.870 -0.298 +1.30 -0.48", "S6 -1.582 2.716 1.226 -0.65 -0.37", "S7 1.583 2.715 1.226 -0.65 -0.36", "S8 -1.560 -2.726 1.230 -0.65 -0.37", "S9 1.561 -2.727 1.229 -0.65 -0.37", "S10 -1.566 -2.694 -1.877 -0.65 -0.49", "S11 1.550 2.700 -1.880 -0.65 -0.49", "S12 -1.550 2.701 -1.880 -0.65 -0.49", "S13 1.566 -2.695 -1.877 -0.65 -0.49", "S14 3.146 0.012 1.227 -0.65 -0.37", "S15 -3.146 0.014 1.227 -0.65 -0.37", "S16 -3.119 -0.010 -1.878 -0.65 -0.49", "S17 3.119 -0.011 -1.879 -0.65 -0.49"]}, "references": {"O_S(0)": "One O lies 0.50 Å from a 3-fold site of S, with 3 Mo at 2.06 to 2.07 Å.", "P_S(-1)": "One P lies on a 3-fold site of S, with 3 Mo at 2.44 Å."}, "primitive_cell_Å": ["3.1690 0.0000 0.0000", "-1.5845 2.7444 0.0000", "0.0000 0.0000 12.3240"], "supercell_matrix": [[4, 0, 0], [0, -1, -1], [3, 5, 0]], "nearest_image_Å": 12.7}, "run_times": ["r²SCAN relaxation in VASP, with core levels and a triplet's single point, 3 runs (120 atoms): 578 to 762 s each on 16 vCPUs (AMD EPYC, Intel Xeon).", "r²SCAN relaxation of the perfect cell in VASP, with core levels (120 atoms): 295 s on 16 vCPUs (AMD EPYC).", "r²SCAN single point in VASP, and its Bader charges in critic2, 4 runs (120 atoms): 214 to 639 s each on 16 vCPUs (AMD EPYC, Intel Xeon).", "r²SCAN single points without a core hole and with each, in VASP, from a semilocal warm-up, 5 runs (120 atoms): 505 to 1,491 s each on 16 vCPUs (AMD EPYC, Intel Xeon).", "HSE06 single point without a core hole, in VASP, from a semilocal warm-up, 4 runs (120 atoms): 1,136 to 1,871 s each on 16 vCPUs (AMD EPYC).", "HSE06 single point with a core hole, in VASP, from a semilocal warm-up, 7 runs (120 atoms): 1,043 to 1,817 s each on 16 vCPUs (AMD EPYC, Intel Xeon).", "PBEsol single points without a core hole and with each, in VASP, from a semilocal warm-up, 5 runs (120 atoms): 191 to 633 s each on 16 vCPUs (AMD EPYC, Intel Xeon).", "PBEsol single point without a core hole, in VASP, from a semilocal warm-up (120 atoms): 118 s on 16 vCPUs (AMD EPYC)."]}